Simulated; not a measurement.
{"formula": "La2CoAuC", "space_group": "P4/mmm", "property": "electric field gradients and quadrupole couplings", "method": {"name": "r²SCAN", "program": "dft", "known_error": "These runs use the DFT code's usual PAW data, as the ground state did."}, "notes": ["The gradients are for atoms at rest. Vzz is the tensor's principal value of largest size. A coupling is the size of eQVzz/h, for the isotope's tabulated quadrupole moment Q (Stone, IAEA, INDC(NDS)-0833, 2021).", "Spin–orbit coupling is left out, which can move the gradients at and beside Au. In our tests it moved some heavy elements' by next to nothing, and Bi's in Bi₂Se₃ by over half.", "The gradients are those of the magnetic state, whose order, uneven filling of the orbitals or slight distortion can give a site a gradient or an asymmetry that the structure's symmetry forbids. Where it makes a site's atoms differ, the largest is given. An NQR line leaves out the hyperfine field of that order, which would split it.", "The remaining notes are on the crystal's structure and ground state.", "r²SCAN puts the magnetic metals Cr, Fe and Co too low in energy beside many of their compounds, so one that has been made can seem unstable, most of all where that element is among its competing phases.", "r²SCAN can give a metal moments that are too large, or that the real one lacks, and can choose the wrong order."], "caution": "Some of these results are doubtful; see the notes after them.", "values": {"sites": {"La": {"Vzz_1e21_V_per_m2": -28.6, "asymmetry": 0.24, "isotope": "139La", "quadrupole_coupling_size_MHz": 142, "highest_NQR_line_MHz": 30.3}, "Co": {"Vzz_1e21_V_per_m2": -7.53, "asymmetry": 0.0, "isotope": "59Co", "quadrupole_coupling_size_MHz": 76.5, "highest_NQR_line_MHz": 16.4}, "Au": {"Vzz_1e21_V_per_m2": -1.11, "asymmetry": 0.0, "Vzz_axis": "along c", "isotope": "197Au", "quadrupole_coupling_size_MHz": 14.7, "highest_NQR_line_MHz": 7.33}, "C": {"Vzz_1e21_V_per_m2": -2.84, "asymmetry": 0.0}}}, "structure": {"cell": {"a": 5.383, "c": 3.655}, "sites": [["La", "2e", 0, 0.5, 0.5], ["Co", "1a", 0, 0, 0], ["Au", "1c", 0.5, 0.5, 0], ["C", "1b", 0, 0, 0.5]], "relaxed_in": "r²SCAN", "starting_structure": "a calculated one from the Alexandria database"}, "ground_state": {"method": "r²SCAN", "program": "dft", "energy_above_hull_meV_per_atom": 21, "magnetic_order": "antiferromagnetic"}, "notes_on_the_results": {"notes": ["At Au, a coarser mesh of k-points changes the gradient by 12%.", "By Löwdin's projections in the DFT code, Au's d orbitals hold 9.62 electrons, and dxy + dx²−y² − (dxz + dyz)/2 − dz² is +0.01, with z along the axis of Vzz. These counts move charge from anions to cations, so they compare only between sites with like neighbours, and to about 0.03 electron. A positive imbalance makes Vzz more positive, but uneven p orbitals, which aren't counted, often outweigh it.", "The gradient at Au is less sure than the known error says. Those of linear gold(I) were 11 to 38% too small, and those of square-planar gold(III) up to 1.9 mm/s off, most of all where the measured one is near zero.", "At La, Co and C, a coarser mesh of k-points may change the gradient by up to a quarter, or by 0.04 × 10²¹ V/m² where it is small."]}, "run_times": {"this_property": ["r²SCAN single point with electric field gradients (10 atoms, 1,936 k-points, spin-polarised): 1.7 min on 16 vCPUs (Intel Xeon).", "r²SCAN single point with electric field gradients on a coarser k-mesh as a check (10 atoms, 864 k-points, spin-polarised): 3.9 min on 4 vCPUs (Intel Xeon).", "r²SCAN single point (10 atoms, 512 k-points, spin-polarised): 33 s on 16 vCPUs (AMD EPYC).", "Together these used 52 vCPU-minutes."]}}